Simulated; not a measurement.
{"formula": "Na2PtH6", "space_group": "Fm-3m", "property": "lattice thermal conductivity", "of": {"temperature_K": 600}, "method": {"name": "the phonons' Boltzmann equation with three-phonon, four-phonon and isotope scattering, and wave-like tunnelling between branches, on forces from r²SCAN", "program": "The DFT code, phono3py 4.13 and FourPhonon 1.3, with our own scripts for the force constants", "known_error": "In our tests near 300 K, some in PBEsol, crystals that were too anharmonic for this method or had imaginary modes came out at 0.3 to 4 times the measured value."}, "notes": ["The crystal is taken as perfectly ordered, and any mixing of its elements on one kind of site, as in a solid solution, would usually lower the conductivity, and greatly if their masses differ widely.", "Wavevectors q are in the reciprocal axes of the conventional cell.", "The values leave out spin–orbit coupling.", "The remaining notes are on the crystal's structure and ground state.", "The gap in r²SCAN is typically 20 to 30% too narrow, by our tests.", "With spin–orbit coupling a gap in r²SCAN is usually too narrow, so it needn't be nearer the real one than the gap without."], "caution": "Some of these results are doubtful; see the notes after them.", "values": {"conductivity_W_per_m_K": null}, "structure": {"cell": {"a": 7.266}, "sites": [["Na", "8c", 0.25, 0.25, 0.25], ["Pt", "4a", 0, 0, 0], ["H", "24e", 0.2251, 0, 0]], "relaxed_in": "r²SCAN", "starting_structure": "a calculated one from the Materials Project"}, "ground_state": {"method": "r²SCAN", "program": "dft", "energy_above_hull_meV_per_atom": 0, "magnetic_order": "none"}, "notes_on_the_results": {"notes": ["The conductivity isn't settled, since the calculation gives its phonons a mean width of 31.7% of their frequencies, counting none as over 100%, which is too wide for the method, whose limit is 8%. That width may be the method's error, since the crystal has stiff bonds, with phonons up to 2165 cm⁻¹, and where such bonds swing, as in a molecular ion, this method can overstate four-phonon scattering. Without four-phonon scattering, whose calculated rates are unsure once they are so high, the mean width would be 2.0%. The fitted force constants give no imaginary phonon.", "The solution itself came to 2.58 W/(m K), as a mean over directions. That and the figures below may be far off, and count as no values. In our tests, crystals that were too anharmonic mostly came out at 0.4 to 0.9 times their measured conductivities, but CuI at 4 times. The force constants were fitted to the forces in 56 randomly displaced supercells, with Born charges found by perturbation theory with r²SCAN.", "The heat capacity is 2.78 MJ/(m³ K). In displacements as large as classical thermal motion's, the cubic forces are 27% of the harmonic ones. The strongest bonds set that figure, which says little of a loosely held atom. Over all the modes, most of which carry little heat, the phonons' widths are on average 31.7% of their frequencies, and would be 2.0% without four-phonon scattering. Four-phonon collisions make 27% of the scattering of those that carry the heat.", "Half of the heat is carried by phonons below 44 cm⁻¹, and nine tenths below 73, in a spectrum that reaches 2165 and whose widest gap runs from 918 to 1782. Half is carried by free paths of over 13 nm, in modes that hold 1.3% of the heat capacity. Half is carried by phonons that are faster than 1.8 km/s, and half by those that live longer than 7.0 ps. These medians follow whichever modes still carry the heat, so more scattering can raise them.", "By frequency, in steps of 20 cm⁻¹ from zero, the shares of the heat are 9, 35, 33, 15, 2, 0 and 2%, with 3% above 140. By branch, counted from the lowest at each wavevector, the first 6 carry 35, 29, 31, 1, 1 and 2%, and the other 21 together 2%.", "These are the 8 modes with the largest shares of the heat on this mesh of 1,331 wavevectors, each with its number of equivalent wavevectors, its frequency, speed and lifetime, and their joint share: branch 3 at q = (2/11, 0, 0), ×6, 27 cm⁻¹, 3.1 km/s, 35 ps, 8.0%; branch 1 at q = (2/11, 2/11, 0), ×12, 22 cm⁻¹, 1.8 km/s, 42 ps, 5.4%; branch 3 at q = (3/11, 1/11, 1/11), ×24, 44 cm⁻¹, 2.9 km/s, 7.6 ps, 4.6%; branch 2 at q = (1/11, 1/11, 1/11), ×8, 14 cm⁻¹, 1.9 km/s, 30 ps, 3.8%; branch 1 at q = (1/11, 1/11, 1/11), ×8, 14 cm⁻¹, 1.9 km/s, 30 ps, 3.8%; branch 3 at q = (1/11, 1/11, 1/11), ×8, 25 cm⁻¹, 3.4 km/s, 9.7 ps, 3.6%; branch 1 at q = (5/11, 3/11, 1/11), ×48, 45 cm⁻¹, 1.6 km/s, 9.2 ps, 2.7%; branch 1 at q = (3/11, 3/11, 1/11), ×24, 33 cm⁻¹, 1.6 km/s, 15 ps, 2.5%. The modes nearest Γ also stand for the longer waves that the mesh misses, so their shares, and those of the lowest frequencies, depend on the mesh. The four-phonon rates are sampled at random, so the lifetime and share of a mode that is scattered mostly that way can be far off.", "It would be 38% higher without four-phonon scattering, the same with one isotope of each element, and 1% lower by relaxation times, which treat every collision as resisting the flow. Tunnelling between modes gives 45% of it, or 1.2 W/(m K), which is left out of the shares of the heat above. Our own correction for the longest sound waves, which phono3py's mesh samples poorly, gives 6% of the conductivity. In grains of 100 nm, whose walls scatter every phonon, it is 2.30 W/(m K), or 89% as much. That includes 1.2 W/(m K) of tunnelling, which was calculated again with the walls' scattering added to the modes' widths. Of the heat in those grains, tunnelling aside, half is carried below 47 cm⁻¹ and nine tenths below 78, and the lowest three branches carry 94%. Tunnelling isn't calculated again for the mean values without four-phonon scattering and with one isotope of each element, but is held at 1.2 W/(m K).", "By the fitted force constants, the lowest optical mode at Γ is 137 cm⁻¹, with 81% of its kinetic energy on Na and 19% on Pt; and the lowest mode of the waves that double the cell, at L, is 52 cm⁻¹, moving the atoms mostly across the wavevector, with 88% of its kinetic energy on Pt. A mode can be low because its atoms are heavy, so these shares needn't show which atom is held most loosely.", "At 600 K its phonons are strongly damped. Heat then also shifts their frequencies, which is left out, and can change the value by a third or more. The widths and the four-phonon share may be too high, and the conductivity too low, since the crystal has stiff bonds, with phonons up to 2165 cm⁻¹, and where such bonds swing, as in a molecular ion, this method can overstate four-phonon scattering. Hydrogen's zero-point motion is large, and its effect on the force constants is left out. In our test, r²SCAN gave LiH 1.5 times its measured conductivity, and NaH 3 times a pressed pellet's.", "A separate calculation of its harmonic spectrum, by frozen waves, found no imaginary mode at its own wavevectors."]}, "run_times": {"this_property": ["Drawing of randomly displaced supercells: 1 s on 4 vCPUs (AMD EPYC).", "r²SCAN single point, 36 runs: from 9 s (27 atoms, 24 k-points) to 14 s (45 atoms, 12 k-points) on 4 vCPUs (AMD EPYC), summing to 6.6 min.", "r²SCAN single point, 24 runs: from 5 s (36 atoms, 24 k-points) to 12 s (45 atoms, 36 k-points) on 16 vCPUs (AMD EPYC), summing to 2.9 min.", "r²SCAN DFPT permittivity and Born charges with their ground state (9 atoms, 5×5×5 k-mesh, further k-points of its own for the field's response): 9 s on 4 vCPUs (AMD EPYC).", "phono3py and FourPhonon, phonon Boltzmann transport with three-phonon scattering and randomly sampled four-phonon processes, after a fit of force constants to given forces (9 atoms, 1,331 three-phonon q-points): 55 s on 16 vCPUs (AMD EPYC).", "Together these used 87 vCPU-minutes."]}}